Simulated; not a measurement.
{"formula": "HfRh5Ga4", "space_group": "P4/mmm", "property": "Bader charges", "method": {"name": "r²SCAN, with Bader's analysis of the density", "program": "our DFT code", "known_error": "In our tests on over 100 crystals, our DFT code's and VASP's mean charges of an element differed by 0.01 e in the median, and by about 0.3 e at most, in perchlorates, where our DFT code's match a calculation with all the electrons."}, "notes": ["Sites are numbered by element in the order of the structure's list, and are given only where an element's atoms differ by 0.05 e or more.", "A Bader charge is not an oxidation state: in a salt it's usually smaller, and in an alloy it also counts how the atoms share the space.", "Our own script averages the atoms' charges, and gives any maximum of the density on a bond between two like atoms of a non-metal or metalloid to those atoms.", "Electrons between the atoms, as in an electride, count as an atom's unless the density has a maximum there.", "The values leave out spin–orbit coupling."], "structure": {"cell": {"a": 2.987, "c": 15.937}, "sites": [["Hf", "1a", 0, 0, 0], ["Rh", "1d", 0.5, 0.5, 0.5], ["Rh", "2h", 0.5, 0.5, 0.1192], ["Rh", "2h", 0.5, 0.5, 0.3116], ["Ga", "2g", 0, 0, 0.2123], ["Ga", "2g", 0, 0, 0.4047]], "relaxed_in": "r²SCAN", "starting_structure": "a calculated one from the Alexandria database"}, "values": {"mean_charges_e": {"Hf": 1.58, "Rh": -0.84, "Ga": 0.65}, "charges_of_unlike_sites_e": {"Rh1": -0.67, "Rh2": -1.09, "Rh3": -0.67, "Ga1": 0.62, "Ga2": 0.68}, "mean_basin_volumes_Å3": {"Hf": 13.1, "Rh": 17.1, "Ga": 10.9}}, "ground_state": {"method": "r²SCAN", "program": "our DFT code", "energy_above_hull_meV_per_atom": 51, "magnetic_order": "none"}, "run_times": {"this_property": ["Our DFT code, r²SCAN single point with Bader charges (10 atoms, 676 k-points): 39 s on 4 vCPUs (AMD EPYC)."]}}